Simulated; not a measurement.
{"material": "PbHfO₃/KTaO₃ on BiSc₀.₂₅In₀.₇₅O₃(001)", "family": "junctions of perovskite oxides", "design": {"substrate": "BiSc0.25In0.75O3", "face": "001", "first": "PbHfO3", "second": "KTaO3"}, "junction": "PbHfO₃/KTaO₃ on BiSc₀.₂₅In₀.₇₅O₃(001)", "structure": "perovskite", "substrate": "BiSc₀.₂₅In₀.₇₅O₃", "face": "(001)", "method": {"program": "dft", "version": "0.2.0 for most permittivities and relaxations of superlattices", "settings": "PAW at 520 eV. Each layer is relaxed in r²SCAN as a strained bulk crystal. Its band edges are those of a dielectric-dependent hybrid, which is PBE0 with its share of exact exchange set once to the inverse of the layer's electronic permittivity in r²SCAN. r²SCAN adds the shifts from a finer k-mesh and from spin–orbit coupling. The potentials at the atoms of an r²SCAN superlattice line up the two layers, whose middles are held while the interfaces relax, and the barriers are the mean of its two interfaces'."}, "check_against_measurements": {"summary": "The barrier for holes was compared with five measured junctions (Schafranek et al., 2011; Treske et al., 2015; Baniecki et al., 2017; Kim et al., 2019; Hoffmann et al., 2026), which are too few for a verdict. Two of the five are photoemission values that their authors think 0.3 and 0.4 eV too small, and two more junctions were left out since laboratories disagree. Its mean error was 0.58 eV in a value, more than the measured values' mean size of 0.34 eV, and 0.43 eV in a change between two junctions, which beats predicting no change (0.73 eV) only through one of the five. Two barriers calculated as 1.1 eV were measured as 0.16 and 0.30 eV, and one calculated as −0.54 eV as 0.15 eV. HSE06, which hadn't been chosen beforehand, did better on the same five, with 0.37 eV in a value and 0.16 eV in a change. The barrier for electrons did worse than predicting no change, with a mean error of 1.2 eV on six junctions, whose values were derived from valence offsets and gaps, or from tunnelling fits that their authors call underestimates (Kim et al., 2017 and 2019; Cho et al., 2021). Alloys and the gaps are unchecked.", "properties": {"barrier for holes": {"bar": "missed, with too few cases, an error in a change of 0.43 eV, against a bar of 0.35 and 0.73 for predicting no change, and an error in a value of 0.58 eV, against a bar of 0.17", "least_change_taken_as_resolved": "0.75 eV"}}, "failed": {"barrier for electrons": "an error in a change of 0.83 eV, against a bar of 0.13 and 0.27 for predicting no change"}}, "warnings": "An alloy is one small ordered cell, the interfaces are undoped, and the atoms don't vibrate. Whether a layer could be grown, or would relax its strain, separate or take another structure, is untested. Each bulk layer keeps a centre of inversion, so a ferroelectric is calculated unpolarised. The superlattice's free planes can polarise. In five junctions with a titanate, barring their moves in the plane changed the r²SCAN line-up by up to 0.05 eV. Relaxed in the DFT code's r²SCAN, eleven alloys' lattice constants lay from 0.1% below to 0.8% above the interpolated ones, so an alloy's strains can be out by that much. Two B cations in equal amounts are in rock-salt order, whose gap may be far from a random alloy's. The layers share an AO plane at one interface and a BO₂ plane at the other, and the barriers are the mean of the two. Those planes leave no charge even where the cations' valences differ, so any electron gas is left out.", "definitions": "The barrier for electrons is the second layer's conduction edge less the first's, and that for holes is the first's valence edge less the second's. Of the four methods, the last is the result, and the only one that the check against measurements speaks of. The substrate only sets the lattice in the plane. Strain is positive under tension, against a lattice that in an alloy is interpolated linearly between calculated ones.", "barriers_from_the_first_layer_into_the_second_eV": {"r²SCAN": {"electrons": -1.152, "holes": 0.395}, "HSE06": {"electrons": -1.031, "holes": 0.645}, "dielectric-dependent hybrid": {"electrons": -0.948, "holes": 0.733}, "that hybrid with spin–orbit coupling": {"electrons": -0.699, "holes": 0.728}}, "calculated_alignment": "staggered (type II)", "layers": [{"material": "PbHfO₃", "is_an_ordered_model_of_an_alloy": false, "strains_along_the_cell_vectors_in_the_plane_percent": [-0.79, -0.79], "principal_strains_in_the_plane_percent": [-0.79, -0.79], "strain_along_the_growth_percent": 0.65, "mean_bonds_A": {"Hf–O": 2.084}, "mean_B_O_B_angles_degrees": {"in the plane": 158.1, "across the plane": 160.6}, "electronic_permittivity_r2scan": 5.78, "share_of_exact_exchange": 0.173, "orbitals_of_the_edges_r2scan": {"valence": {"O 2p": 0.761, "Pb 6s": 0.231}, "conduction": {"O 2s": 0.153, "O 2p": 0.087, "Hf 5s": 0.009, "Hf 6s": 0.008, "Hf 5d": 0.049, "Pb 6p": 0.692}}, "gap_eV": {"r²SCAN": 3.223, "HSE06": 3.794, "dielectric-dependent hybrid": 3.941, "that hybrid with spin–orbit coupling": 3.563}, "structure_before_relaxing_A": {"symbols": ["O", "O", "O", "O", "O", "O", "O", "O", "O", "O", "O", "O", "Hf", "Hf", "Hf", "Hf", "Pb", "Pb", "Pb", "Pb"], "cell": [[5.768, 0.0, 0.0], [0.0, 5.768, 0.0], [0.0, 0.0, 8.26128]], "positions": [[1.2978, 1.5862, -0.206538], [4.1818, 1.2978, 0.206538], [1.5862, 4.4702, -0.206538], [4.4702, 4.1818, 0.206538], [0.288392, 0.0, 2.06532], [2.595608, 2.884, 2.06532], [1.2978, 1.5862, 4.337178], [4.1818, 1.2978, 3.924102], [1.5862, 4.4702, 4.337178], [4.4702, 4.1818, 3.924102], [-0.288392, 0.0, 6.19596], [3.172392, 2.884, 6.19596], [0.0, 0.0, 0.0], [2.884, 2.884, 0.0], [0.0, 0.0, 4.13064], [2.884, 2.884, 4.13064], [2.884, 0.0, 2.06532], [0.0, 2.884, 2.06532], [2.884, 0.0, 6.19596], [0.0, 2.884, 6.19596]]}, "structure_after_relaxing_A": {"symbols": ["O", "O", "O", "O", "O", "O", "O", "O", "O", "O", "O", "O", "Hf", "Hf", "Hf", "Hf", "Pb", "Pb", "Pb", "Pb"], "cell": [[5.768, 0.0, 0.0], [0.0, 5.768, 0.0], [0.0, 0.0, 8.275128]], "positions": [[1.229347, 1.65328, 8.018666], [4.113347, 1.23072, 0.256462], [1.654653, 4.53728, 8.018666], [4.538653, 4.11472, 0.256462], [0.350895, 0.040565, 2.068782], [2.533105, 2.924565, 2.068782], [1.229347, 1.65328, 4.394026], [4.113347, 1.23072, 3.881102], [1.654653, 4.53728, 4.394026], [4.538653, 4.11472, 3.881102], [5.417105, -0.040565, 6.206346], [3.234895, 2.843435, 6.206346], [0.0, -0.0, -0.0], [2.884, 2.884, -0.0], [0.0, 0.0, 4.137564], [2.884, 2.884, 4.137564], [2.89638, -0.076743, 2.068782], [-0.01238, 2.807257, 2.068782], [2.87162, 0.076743, 6.206346], [0.01238, 2.960743, 6.206346]]}}, {"material": "KTaO₃", "is_an_ordered_model_of_an_alloy": false, "strains_along_the_cell_vectors_in_the_plane_percent": [2.22, 2.22], "principal_strains_in_the_plane_percent": [2.22, 2.22], "strain_along_the_growth_percent": -0.75, "mean_bonds_A": {"Ta–O": 2.02}, "mean_B_O_B_angles_degrees": {"in the plane": 180.0, "across the plane": 180.0}, "electronic_permittivity_r2scan": 4.98, "share_of_exact_exchange": 0.201, "orbitals_of_the_edges_r2scan": {"valence": {"O 2p": 1.0}, "conduction": {"Ta 5d": 1.0}}, "gap_eV": {"r²SCAN": 2.466, "HSE06": 3.407, "dielectric-dependent hybrid": 3.726, "that hybrid with spin–orbit coupling": 3.592}, "structure_before_relaxing_A": {"symbols": ["O", "O", "O", "O", "O", "O", "O", "O", "O", "O", "O", "O", "Ta", "Ta", "Ta", "Ta", "K", "K", "K", "K"], "cell": [[5.768, 0.0, 0.0], [0.0, 5.768, 0.0], [0.0, 0.0, 7.875784]], "positions": [[1.2978, 1.5862, -0.196905], [4.1818, 1.2978, 0.196905], [1.5862, 4.4702, -0.196905], [4.4702, 4.1818, 0.196905], [0.288385, 0.0, 1.968946], [2.595615, 2.884, 1.968946], [1.2978, 1.5862, 4.134796], [4.1818, 1.2978, 3.740987], [1.5862, 4.4702, 4.134796], [4.4702, 4.1818, 3.740987], [-0.288385, 0.0, 5.906838], [3.172385, 2.884, 5.906838], [0.0, 0.0, 0.0], [2.884, 2.884, 0.0], [0.0, 0.0, 3.937892], [2.884, 2.884, 3.937892], [2.884, 0.0, 1.968946], [0.0, 2.884, 1.968946], [2.884, 0.0, 5.906838], [0.0, 2.884, 5.906838]]}, "structure_after_relaxing_A": {"symbols": ["O", "O", "O", "O", "O", "O", "O", "O", "O", "O", "O", "O", "Ta", "Ta", "Ta", "Ta", "K", "K", "K", "K"], "cell": [[5.768, 0.0, 0.0], [0.0, 5.768, 0.0], [0.0, 0.0, 7.92047]], "positions": [[1.442008, 1.441992, 7.920474], [4.326008, 1.442008, -4e-06], [1.441992, 4.325992, 7.920474], [4.325992, 4.326008, -4e-06], [5e-06, -3e-06, 1.980118], [2.883995, 2.883997, 1.980118], [1.442008, 1.441992, 3.960231], [4.326008, 1.442008, 3.960239], [1.441992, 4.325992, 3.960231], [4.325992, 4.326008, 3.960239], [5.767995, 3e-06, 5.940353], [2.884005, 2.884003, 5.940353], [-0.0, 0.0, 0.0], [2.884, 2.884, 0.0], [-0.0, 0.0, 3.960235], [2.884, 2.884, 3.960235], [2.884008, -5e-06, 1.980118], [-8e-06, 2.883995, 1.980118], [2.883992, 5e-06, 5.940353], [8e-06, 2.884005, 5.940353]]}}], "superlattice": {"thicknesses_A": {"KTaO₃": 21.8, "PbHfO₃": 26.9}, "atoms_held": [1, 3, 6, 8, 11, 14, 17, 20, 23, 26, 29, 31, 34, 36, 39, 42, 45, 48, 51, 53, 56, 59, 63, 66, 70, 73, 76, 79, 82, 85, 89, 92, 95, 98, 102, 105, 108, 111, 115, 118], "structure_before_relaxing_A": {"symbols": ["O", "O", "O", "O", "O", "O", "O", "O", "O", "O", "O", "O", "O", "O", "O", "O", "O", "O", "O", "O", "O", "O", "O", "O", "O", "O", "O", "O", "O", "O", "O", "O", "O", "Ta", "Ta", "Ta", "Ta", "Ta", "Ta", "Ta", "Ta", "Ta", "Ta", "Ta", "K", "K", "K", "K", "K", "K", "K", "K", "K", "K", "K", "O", "O", "O", "O", "O", "O", "O", "O", "O", "O", "O", "O", "O", "O", "O", "O", "O", "O", "O", "O", "O", "O", "O", "O", "O", "O", "O", "O", "O", "O", "O", "O", "O", "O", "O", "O", "O", "O", "O", "Hf", "Hf", "Hf", "Hf", "Hf", "Hf", "Hf", "Hf", "Hf", "Hf", "Hf", "Hf", "Hf", "Pb", "Pb", "Pb", "Pb", "Pb", "Pb", "Pb", "Pb", "Pb", "Pb", "Pb", "Pb", "Pb"], "cell": [[5.768, 0.0, 0.0], [0.0, 5.768, 0.0], [0.0, 0.0, 48.675459]], "positions": [[1.442008, 1.441992, 4e-06], [1.442008, 1.441992, 7.920474], [1.442008, 1.441992, 15.840944], [4.326008, 1.442008, 7.920466], [4.326008, 1.442008, 15.840936], [1.441992, 4.325992, 4e-06], [1.441992, 4.325992, 7.920474], [1.441992, 4.325992, 15.840944], [4.325992, 4.326008, 7.920466], [4.325992, 4.326008, 15.840936], [5e-06, 5.767997, 1.980118], [5e-06, 5.767997, 9.900588], [5e-06, 5.767997, 17.821058], [2.883995, 2.883997, 1.980118], [2.883995, 2.883997, 9.900588], [2.883995, 2.883997, 17.821058], [1.442008, 1.441992, 3.960231], [1.442008, 1.441992, 11.880701], [1.442008, 1.441992, 19.801171], [4.326008, 1.442008, 3.960239], [4.326008, 1.442008, 11.880709], [4.326008, 1.442008, 19.801179], [1.441992, 4.325992, 3.960231], [1.441992, 4.325992, 11.880701], [1.441992, 4.325992, 19.801171], [4.325992, 4.326008, 3.960239], [4.325992, 4.326008, 11.880709], [4.325992, 4.326008, 19.801179], [5.767995, 3e-06, 5.940353], [5.767995, 3e-06, 13.860823], [2.884005, 2.884003, 5.940353], [2.884005, 2.884003, 13.860823], [2.884005, 2.884003, 21.781293], [-0.0, -0.0, -0.0], [-0.0, -0.0, 7.92047], [-0.0, -0.0, 15.84094], [2.884, 2.884, 7.92047], [2.884, 2.884, 15.84094], [-0.0, -0.0, 3.960235], [-0.0, -0.0, 11.880705], [-0.0, -0.0, 19.801175], [2.884, 2.884, 3.960235], [2.884, 2.884, 11.880705], [2.884, 2.884, 19.801175], [2.884008, 5.767995, 1.980118], [2.884008, 5.767995, 9.900588], [2.884008, 5.767995, 17.821058], [5.767992, 2.883995, 1.980118], [5.767992, 2.883995, 9.900588], [5.767992, 2.883995, 17.821058], [2.883992, 5e-06, 5.940353], [2.883992, 5e-06, 13.860823], [8e-06, 2.884005, 5.940353], [8e-06, 2.884005, 13.860823], [8e-06, 2.884005, 21.781293], [1.229347, 1.65328, 23.593612], [1.229347, 1.65328, 31.86874], [1.229347, 1.65328, 40.143868], [4.113347, 1.23072, 24.106536], [4.113347, 1.23072, 32.381664], [4.113347, 1.23072, 40.656792], [4.113347, 1.23072, 0.256462], [1.654653, 4.53728, 23.593612], [1.654653, 4.53728, 31.86874], [1.654653, 4.53728, 40.143868], [4.538653, 4.11472, 24.106536], [4.538653, 4.11472, 32.381664], [4.538653, 4.11472, 40.656792], [4.538653, 4.11472, 0.256462], [0.350895, 0.040565, 25.918856], [0.350895, 0.040565, 34.193984], [0.350895, 0.040565, 42.469112], [2.533105, 2.924565, 25.918856], [2.533105, 2.924565, 34.193984], [2.533105, 2.924565, 42.469112], [1.229347, 1.65328, 28.2441], [1.229347, 1.65328, 36.519228], [1.229347, 1.65328, 44.794357], [4.113347, 1.23072, 27.731176], [4.113347, 1.23072, 36.006304], [4.113347, 1.23072, 44.281432], [1.654653, 4.53728, 28.2441], [1.654653, 4.53728, 36.519228], [1.654653, 4.53728, 44.794357], [4.538653, 4.11472, 27.731176], [4.538653, 4.11472, 36.006304], [4.538653, 4.11472, 44.281432], [5.417105, 5.727435, 21.781292], [5.417105, 5.727435, 30.05642], [5.417105, 5.727435, 38.331548], [5.417105, 5.727435, 46.606676], [3.234895, 2.843435, 30.05642], [3.234895, 2.843435, 38.331548], [3.234895, 2.843435, 46.606676], [-0.0, -0.0, 23.850074], [-0.0, -0.0, 32.125202], [-0.0, -0.0, 40.40033], [2.884, 2.884, 23.850074], [2.884, 2.884, 32.125202], [2.884, 2.884, 40.40033], [2.884, 2.884, -0.0], [-0.0, -0.0, 27.987638], [-0.0, -0.0, 36.262766], [-0.0, -0.0, 44.537894], [2.884, 2.884, 27.987638], [2.884, 2.884, 36.262766], [2.884, 2.884, 44.537894], [2.89638, 5.691257, 25.918856], [2.89638, 5.691257, 34.193984], [2.89638, 5.691257, 42.469112], [5.75562, 2.807257, 25.918856], [5.75562, 2.807257, 34.193984], [5.75562, 2.807257, 42.469112], [2.87162, 0.076743, 21.781292], [2.87162, 0.076743, 30.05642], [2.87162, 0.076743, 38.331548], [2.87162, 0.076743, 46.606676], [0.01238, 2.960743, 30.05642], [0.01238, 2.960743, 38.331548], [0.01238, 2.960743, 46.606676]]}, "structure_after_relaxing_A": {"symbols": ["O", "O", "O", "O", "O", "O", "O", "O", "O", "O", "O", "O", "O", "O", "O", "O", "O", "O", "O", "O", "O", "O", "O", "O", "O", "O", "O", "O", "O", "O", "O", "O", "O", "Ta", "Ta", "Ta", "Ta", "Ta", "Ta", "Ta", "Ta", "Ta", "Ta", "Ta", "K", "K", "K", "K", "K", "K", "K", "K", "K", "K", "K", "O", "O", "O", "O", "O", "O", "O", "O", "O", "O", "O", "O", "O", "O", "O", "O", "O", "O", "O", "O", "O", "O", "O", "O", "O", "O", "O", "O", "O", "O", "O", "O", "O", "O", "O", "O", "O", "O", "O", "Hf", "Hf", "Hf", "Hf", "Hf", "Hf", "Hf", "Hf", "Hf", "Hf", "Hf", "Hf", "Hf", "Pb", "Pb", "Pb", "Pb", "Pb", "Pb", "Pb", "Pb", "Pb", "Pb", "Pb", "Pb", "Pb"], "cell": [[5.768, 0.0, 0.0], [0.0, 5.768, 0.0], [0.0, 0.0, 48.675459]], "positions": [[1.425886, 1.385316, -0.193609], [1.442008, 1.441992, 7.920474], [1.417618, 1.419459, 15.834674], [4.326008, 1.442008, 7.920466], [4.303289, 1.462978, 15.844947], [1.398811, 4.358137, -0.191709], [1.441992, 4.325992, 7.920474], [1.417793, 4.346861, 15.832364], [4.325992, 4.326008, 7.920466], [4.302514, 4.304446, 15.843351], [0.059596, 5.751712, 1.962118], [5e-06, 5.767997, 9.900588], [-0.021419, 5.760376, 17.81639], [2.832899, 2.851994, 2.027033], [2.883995, 2.883997, 9.900588], [2.823412, 2.884775, 17.80757], [1.416753, 1.422009, 3.984984], [1.442008, 1.441992, 11.880701], [1.430712, 1.412222, 19.81962], [4.354372, 1.418423, 3.950039], [4.326008, 1.442008, 11.880709], [4.311032, 1.462691, 19.744342], [1.458812, 4.316391, 3.984838], [1.441992, 4.325992, 11.880701], [1.427287, 4.346966, 19.827366], [4.308503, 4.313192, 3.94945], [4.325992, 4.326008, 11.880709], [4.297853, 4.316169, 19.763696], [5.760235, -0.016018, 5.941741], [5.767995, 3e-06, 13.860823], [2.891839, 2.861604, 5.951454], [2.884005, 2.884003, 13.860823], [2.939966, 2.8273, 21.739432], [-0.028629, 0.030104, -0.001485], [0.0, 0.0, 7.92047], [0.139562, -0.000719, 15.835918], [2.884, 2.884, 7.92047], [3.021635, 2.884112, 15.838386], [0.005363, 0.143359, 3.972158], [0.0, 0.0, 11.880705], [0.140529, 0.005684, 19.791165], [2.879357, 3.035602, 3.958303], [2.884, 2.884, 11.880705], [3.029325, 2.894641, 19.788885], [2.880846, 5.825583, 1.988904], [2.884008, 5.767995, 9.900588], [2.958585, 5.771959, 17.800163], [5.759436, 2.936279, 1.990719], [5.767992, 2.883995, 9.900588], [5.844897, 2.885204, 17.805493], [2.887523, 0.04179, 5.955327], [2.883992, 5e-06, 13.860823], [-0.001789, 2.923483, 5.955217], [8e-06, 2.884005, 13.860823], [0.058603, 2.912244, 21.791151], [1.256472, 1.637325, 23.82794], [1.229347, 1.65328, 31.86874], [1.228942, 1.652359, 40.15886], [4.096732, 1.193963, 23.905707], [4.113347, 1.23072, 32.381664], [4.110051, 1.227502, 40.644995], [4.385522, 1.426901, -4e-05], [1.72288, 4.588145, 23.646545], [1.654653, 4.53728, 31.86874], [1.653168, 4.536784, 40.154196], [4.549232, 4.113823, 24.009741], [4.538653, 4.11472, 32.381664], [4.542954, 4.109835, 40.644528], [4.353594, 4.371937, -0.014632], [0.297234, -0.15832, 25.918065], [0.350895, 0.040565, 34.193984], [0.321304, 0.036248, 42.475028], [2.614091, 3.05552, 25.919664], [2.533105, 2.924565, 34.193984], [2.558407, 2.914159, 42.465912], [1.231814, 1.657234, 28.184367], [1.229347, 1.65328, 36.519228], [1.186539, 1.691313, 44.735585], [4.107406, 1.22488, 27.75538], [4.113347, 1.23072, 36.006304], [4.067803, 1.174858, 44.349905], [1.664578, 4.548318, 28.240517], [1.654653, 4.53728, 36.519228], [1.707603, 4.585007, 44.735298], [4.561688, 4.096913, 27.798056], [4.538653, 4.11472, 36.006304], [4.596506, 4.054008, 44.380125], [5.593168, 5.76656, 21.734188], [5.432062, 5.710358, 30.057443], [5.417105, 5.727435, 38.331548], [5.56362, 5.731021, 46.628023], [3.226519, 2.864596, 30.060838], [3.234895, 2.843435, 38.331548], [3.141587, 2.796805, 46.586807], [0.046214, 0.006936, 23.850053], [0.0, 0.0, 32.125202], [-0.00835, -0.000834, 40.395644], [2.878331, 2.8825, 23.85246], [2.884, 2.884, 32.125202], [2.891286, 2.886234, 40.392454], [2.872887, 2.920688, -0.016593], [-0.014189, 0.023013, 27.995809], [0.0, 0.0, 36.262766], [0.010561, -0.000679, 44.5438], [2.899437, 2.878333, 28.000304], [2.884, 2.884, 36.262766], [2.86515, 2.885606, 44.531717], [2.834134, 5.632037, 25.891386], [2.89638, 5.691257, 34.193984], [2.87059, 5.70631, 42.476299], [5.776988, 2.978338, 25.897753], [5.75562, 2.807257, 34.193984], [5.777075, 2.80342, 42.474456], [3.03059, 0.077966, 21.906915], [2.865884, 0.051583, 30.050696], [2.87162, 0.076743, 38.331548], [2.880744, 0.114382, 46.627638], [0.008286, 2.991565, 30.038825], [0.01238, 2.960743, 38.331548], [-0.081628, 2.981017, 46.624396]]}}, "run_times": ["r²SCAN relaxation of a strained layer in the DFT code, 4 runs (20 atoms): 22 to 82 s each on 16 vCPUs (AMD EPYC, Intel Xeon).", "r²SCAN bands and permittivity of a strained layer in the DFT code, 2 runs (20 atoms): 56 to 90 s each on 16 vCPUs (AMD EPYC).", "r²SCAN, HSE06, dielectric-dependent hybrid and spin–orbit levels of a strained layer in the DFT code, 2 runs (20 atoms): 77 to 216 s each on 16 vCPUs (AMD EPYC, Intel Xeon).", "r²SCAN relaxation of the superlattice (120 atoms): 755 s on 16 vCPUs (Intel Xeon)."]}